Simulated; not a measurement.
{"material": "amorphous SiO₂/largely crystalline HfO₂ with an oxide layer of 75% Mg and 25% B", "family": "dipole layers between amorphous silica and largely crystalline hafnia", "design": {"dopant": "Mg", "codopant": "B", "share": 25}, "added_cations_1e14_per_cm2": {"B": 1.81, "Mg": 5.44}, "method": "Learned potentials made this structure. NEP89 quenched the two films, and PET-MAD relaxed them, and then, with every mass set to 25 u, melted the middle of the stack at 5000 K, held it at 3200 K for 4.5 ps, cooled it to 1400 K in 9 ps and then to 100 K, and relaxed it. r²SCAN at 500 eV (PAW, Γ point, dipole correction) then relaxed it for up to 12 steps, towards 0.12 eV/Å. Atoms tagged 0 stayed where the potentials put them, and those tagged 2 moved as one body. The undoped stacks' and crystalline oxides' values were calculated beforehand in the DFT code, with the same PAW files. A threshold shift is the vacuum step of a blank, which is the same stack with a layer of HfO₂, less this stack's.", "check_against_measurements": "This method missed its check: for six elements, differences between mean shifts were 0.32 V off, where 0.25 was allowed and predicting no change gives 0.44. That supports a large change's direction, and not its size. The other quantities are unchecked.", "limits": "There is no silicon channel, gate metal or fixed charge, and the layer was put at the interface by hand. The potentials have no explicit long-range electrostatics. PET-MAD's energies favour large dipoles more than r²SCAN's do, so it probably exaggerates differences between layers. The slab's free faces can set its gap. The melt's height is fixed by an assumed volume for each oxide, which the added thickness mostly repeats.", "note": "This is one small glass. Its step scatters from glass to glass by 0.6 to 1.2 V, depending on the layer, so only the mean of many is a prediction. A state's shares are as the DFT code divides it among the atoms, and another division would give other shares.", "zero_of_the_shifts": "The blank only adds HfO₂ to HfO₂, which should shift nothing, yet its vacuum step lies 0.26 ± 0.05 V from that of the stack with no layer, for an unknown cause. So the zero of these shifts is unsure by about that much, and those from the blank were mostly more negative than the measured ones. This layer's mean shift is negative from the blank and positive from the stack with no layer, so the calculation doesn't show which way it moves a threshold.", "threshold_shift_of_all_cells_V": {"mean": -0.248, "standard_error": 0.075, "cells": 127, "mean_from_the_stack_with_no_layer": 0.017}, "r2SCAN": {"vacuum_step_hafnia_less_silica_eV": -0.037, "slab_gap_eV": 3.672, "highest_filled_state_shares": {"O": 0.95, "Si": 0.0, "Hf": 0.05, "B": 0.0, "Mg": 0.0}, "lowest_empty_state_shares": {"O": 0.61, "Si": 0.34, "Hf": 0.01, "B": 0.0, "Mg": 0.03}, "threshold_shift_V": -1.352, "largest_force_left_eV_per_angstrom": 0.088, "dopants": {"B": {"effective_coordination_number": 2.91, "oxygen_bond_angstrom": 1.372, "share_of_its_oxygens_on_Si": 0.33, "share_of_its_oxygens_on_Hf": 0.67}, "Mg": {"effective_coordination_number": 4.18, "oxygen_bond_angstrom": 2.027, "share_of_its_oxygens_on_Si": 0.74, "share_of_its_oxygens_on_Hf": 0.48}}, "Si_O_Si_bridges": 38, "oxygens_on_one_Si": 19, "O_O_bonds": 0}, "structure_from_the_learned_potentials": {"cell_angstrom": [10.5, 10.5, 28.0], "elements": "O O O Si O O Si Si O O O O O O Si O O Si Si O O O Si O O Si Si Si Si O O O Si Si O O O O O O O O O Si O Si O O O O O O Si Si Si O Si O Si O Si O O Si O Si Si O O O O O O O Hf O O O Hf O O O Hf O O O O Hf Hf Hf O Hf Hf Hf O Hf Hf O Hf O Hf Hf O O O Hf Hf O O O O O Hf O O O Hf O O O Hf Hf O Hf O Hf Hf O O O O O O O O O Hf O O O O O O O O B O O B O O Mg O O O Mg Mg Mg O Mg Mg", "tags": "00101011101100111000011000001111010101111000110011001100011111110000110021212221121112122211212111211121221221111212221222212111111222112222121211111111111111111", "positions_angstrom": [[1.993, 1.491, 8.832], [4.124, 2.274, 7.435], [1.032, 7.715, 15.276], [9.264, 4.665, 5.91], [7.385, 6.551, 11.073], [5.684, 2.677, 5.403], [5.459, 9.168, 9.079], [2.765, 4.065, 12.866], [7.852, 1.055, 10.102], [8.797, 4.752, 7.465], [3.496, 0.308, 13.302], [0.643, 5.803, 9.721], [2.145, 7.383, 7.895], [10.11, 0.345, 8.587], [4.886, 3.766, 10.812], [7.598, 5.854, 14.343], [3.817, 3.253, 9.691], [0.971, 0.713, 7.824], [4.201, 2.12, 5.829], [4.209, 0.537, 5.467], [8.827, 8.846, 5.92], [2.979, 5.165, 13.97], [8.68, 10.365, 9.269], [0.707, 1.694, 6.541], [6.186, 9.282, 5.9], [2.077, 8.446, 6.662], [9.853, 7.606, 6.23], [4.667, 9.713, 6.288], [3.916, 9.318, 12.893], [3.139, 8.731, 11.615], [6.353, 3.007, 10.977], [6.754, 4.991, 8.874], [0.854, 7.152, 8.859], [7.943, 2.479, 10.866], [7.365, 2.613, 7.534], [4.214, 3.347, 12.316], [4.688, 10.034, 7.876], [5.574, 9.943, 10.409], [7.66, 4.31, 16.652], [1.038, 8.361, 9.999], [0.865, 9.191, 12.739], [10.065, 7.369, 7.856], [2.804, 2.816, 5.256], [7.881, 3.848, 8.452], [1.736, 2.856, 13.274], [0.221, 8.704, 14.215], [1.689, 9.894, 7.267], [1.978, 3.761, 7.533], [2.096, 4.522, 11.443], [5.04, 5.375, 10.674], [3.549, 8.567, 5.987], [7.71, 10.076, 7.923], [1.543, 8.347, 11.539], [0.838, 5.509, 11.318], [2.926, 2.761, 8.402], [8.186, 3.61, 5.237], [1.425, 3.113, 6.148], [5.74, 7.573, 9.089], [7.205, 1.62, 14.492], [8.591, 9.253, 10.387], [6.33, 6.163, 9.965], [9.014, 2.39, 12.06], [5.592, 9.07, 13.006], [8.086, 4.545, 15.126], [9.304, 6.249, 5.494], [7.235, 2.443, 5.912], [7.643, 9.903, 6.313], [7.726, 0.898, 5.621], [8.67, 3.437, 9.771], [1.313, 6.854, 12.074], [0.268, 4.088, 5.577], [0.856, 7.983, 5.679], [8.254, 4.776, 22.71], [9.069, 9.43, 16.926], [1.71, 3.024, 22.334], [9.784, 2.757, 17.29], [8.252, 1.277, 22.706], [0.238, 10.025, 20.949], [9.625, 8.274, 21.235], [3.977, 1.137, 18.937], [0.407, 10.122, 14.975], [0.236, 3.026, 20.947], [5.582, 4.599, 17.697], [6.84, 1.017, 13.008], [9.494, 4.79, 18.921], [2.961, 10.031, 20.751], [4.151, 8.304, 19.084], [1.711, 10.024, 22.336], [1.711, 6.523, 22.33], [6.961, 6.524, 22.338], [3.909, 9.866, 16.963], [4.895, 1.297, 17.1], [4.377, 8.276, 21.233], [2.716, 10.044, 18.586], [3.005, 8.276, 22.702], [8.002, 9.835, 18.629], [7.976, 6.464, 18.62], [6.849, 8.181, 18.872], [6.958, 3.024, 22.335], [1.666, 8.282, 18.839], [8.176, 3.075, 18.588], [0.0, 4.669, 17.024], [0.562, 1.275, 22.762], [3.797, 6.937, 16.85], [3.005, 4.774, 22.701], [9.624, 1.274, 21.235], [9.973, 0.843, 16.415], [5.814, 8.278, 22.763], [5.487, 3.023, 20.945], [10.051, 5.031, 12.188], [8.859, 1.16, 18.982], [2.879, 1.734, 16.014], [5.357, 8.35, 17.404], [2.963, 6.526, 20.747], [3.932, 8.276, 14.242], [5.489, 6.526, 20.948], [4.372, 1.274, 21.235], [0.564, 4.777, 22.76], [6.36, 6.458, 17.231], [8.212, 10.025, 20.752], [6.96, 10.025, 22.335], [9.623, 4.775, 21.235], [8.255, 8.274, 22.708], [10.156, 3.23, 13.449], [0.564, 8.272, 22.761], [2.883, 6.611, 18.613], [0.206, 8.176, 17.442], [0.065, 1.978, 14.853], [9.208, 6.676, 16.923], [0.943, 10.365, 17.631], [6.956, 4.765, 19.149], [8.211, 6.525, 20.752], [0.239, 6.524, 20.941], [5.813, 4.774, 22.759], [6.301, 2.568, 17.967], [1.16, 6.209, 17.647], [4.376, 4.774, 21.231], [5.811, 1.274, 22.761], [2.958, 3.02, 20.748], [3.004, 1.276, 22.71], [4.186, 5.066, 19.043], [8.209, 3.028, 20.751], [9.42, 8.188, 19.104], [5.491, 10.026, 20.942], [1.773, 3.83, 16.616], [5.35, 8.486, 14.278], [7.849, 3.172, 14.238], [4.151, 3.432, 16.796], [2.862, 3.044, 16.45], [6.33, 10.294, 17.569], [5.689, 1.755, 15.113], [8.043, 7.514, 15.431], [6.161, 8.336, 15.31], [9.767, 4.596, 15.046], [9.258, 8.037, 13.91], [1.853, 1.074, 14.422], [2.801, 6.738, 15.121], [8.537, 6.468, 12.625], [8.173, 0.878, 15.496], [7.133, 10.03, 11.608], [4.923, 1.659, 13.256]]}, "structure_after_r2SCAN": {"cell_angstrom": [10.5, 10.5, 28.0], "elements": "O O O Si O O Si Si O O O O O O Si O O Si Si O O O Si O O Si Si Si Si O O O Si Si O O O O O O O O O Si O Si O O O O O O Si Si Si O Si O Si O Si O O Si O Si Si O O O O O O O Hf O O O Hf O O O Hf O O O O Hf Hf Hf O Hf Hf Hf O Hf Hf O Hf O Hf Hf O O O Hf Hf O O O O O Hf O O O Hf O O O Hf Hf O Hf O Hf Hf O O O O O O O O O Hf O O O O O O O O B O O B O O Mg O O O Mg Mg Mg O Mg Mg", "tags": "00101011101100111000011000001111010101111000110011001100011111110000110021212221121112122211212111211121221221111212221222212111111222112222121211111111111111111", "positions_angstrom": [[1.993, 1.491, 8.832], [4.124, 2.274, 7.435], [0.835, 7.58, 15.046], [9.264, 4.665, 5.91], [7.36, 6.603, 10.926], [5.684, 2.677, 5.403], [5.402, 9.139, 9.065], [2.663, 3.896, 12.716], [7.788, 1.054, 9.975], [8.797, 4.752, 7.465], [3.42, 0.158, 13.05], [0.644, 5.763, 9.632], [2.145, 7.383, 7.895], [10.11, 0.345, 8.587], [4.882, 3.768, 10.768], [7.483, 5.776, 14.096], [3.821, 3.277, 9.648], [0.971, 0.713, 7.824], [4.201, 2.12, 5.829], [4.209, 0.537, 5.467], [8.827, 8.846, 5.92], [2.788, 5.007, 13.808], [8.675, 10.367, 9.252], [0.707, 1.694, 6.541], [6.186, 9.282, 5.9], [2.077, 8.446, 6.662], [9.853, 7.606, 6.23], [4.667, 9.713, 6.288], [3.888, 9.188, 12.652], [3.138, 8.601, 11.358], [6.325, 2.997, 10.924], [6.71, 4.971, 8.81], [0.854, 7.152, 8.859], [7.89, 2.417, 10.813], [7.365, 2.613, 7.534], [4.157, 3.284, 12.212], [4.688, 10.034, 7.876], [5.543, 9.907, 10.39], [7.463, 4.132, 16.383], [0.939, 8.359, 9.951], [0.896, 9.098, 12.62], [10.065, 7.369, 7.856], [2.804, 2.816, 5.256], [7.881, 3.848, 8.452], [1.678, 2.651, 13.096], [0.083, 8.598, 13.999], [1.689, 9.894, 7.267], [1.978, 3.761, 7.533], [1.992, 4.354, 11.295], [5.024, 5.377, 10.644], [3.549, 8.567, 5.987], [7.71, 10.076, 7.923], [1.546, 8.248, 11.43], [0.799, 5.419, 11.216], [2.926, 2.761, 8.402], [8.186, 3.61, 5.237], [1.425, 3.113, 6.148], [5.668, 7.549, 9.013], [7.019, 1.529, 14.277], [8.609, 9.264, 10.374], [6.282, 6.156, 9.877], [8.988, 2.243, 11.965], [5.549, 8.908, 12.811], [7.893, 4.438, 14.869], [9.304, 6.249, 5.494], [7.235, 2.443, 5.912], [7.643, 9.903, 6.313], [7.726, 0.898, 5.621], [8.638, 3.445, 9.783], [1.359, 6.746, 11.957], [0.268, 4.088, 5.577], [0.856, 7.983, 5.679], [7.958, 4.518, 22.369], [8.805, 9.161, 16.556], [1.414, 2.765, 21.993], [9.564, 2.559, 17.045], [7.956, 1.018, 22.365], [-0.057, 9.766, 20.608], [9.329, 8.015, 20.894], [3.727, 0.887, 18.618], [0.199, 10.011, 14.741], [-0.059, 2.767, 20.606], [5.309, 4.353, 17.388], [6.736, 0.916, 12.782], [9.21, 4.57, 18.63], [2.666, 9.773, 20.41], [3.885, 8.064, 18.761], [1.415, 9.766, 21.995], [1.415, 6.264, 21.989], [6.666, 6.265, 21.997], [3.644, 9.617, 16.633], [4.638, 1.055, 16.796], [4.081, 8.018, 20.891], [2.462, 9.794, 18.269], [2.709, 8.018, 22.361], [7.73, 9.58, 18.284], [7.685, 6.202, 18.298], [6.581, 7.935, 18.543], [6.662, 2.765, 21.994], [1.418, 8.044, 18.558], [7.9, 2.838, 18.27], [-0.24, 4.454, 16.786], [0.266, 1.017, 22.421], [3.542, 6.731, 16.543], [2.709, 4.515, 22.36], [9.329, 1.016, 20.894], [9.75, 0.657, 16.21], [5.518, 8.02, 22.422], [5.191, 2.765, 20.603], [9.99, 4.98, 12.053], [8.588, 0.892, 18.577], [2.613, 1.479, 15.8], [5.1, 8.106, 17.102], [2.668, 6.267, 20.405], [3.825, 8.1, 13.957], [5.194, 6.268, 20.607], [4.076, 1.015, 20.894], [0.268, 4.519, 22.419], [6.059, 6.197, 16.943], [7.917, 9.766, 20.41], [6.664, 9.766, 21.994], [9.327, 4.516, 20.894], [7.959, 8.016, 22.367], [10.127, 3.117, 13.306], [0.268, 8.013, 22.42], [2.634, 6.372, 18.299], [-0.042, 7.938, 17.19], [-0.103, 1.837, 14.667], [8.969, 6.446, 16.63], [0.66, 10.107, 17.377], [6.672, 4.506, 18.846], [7.916, 6.266, 20.411], [-0.057, 6.265, 20.6], [5.517, 4.516, 22.418], [6.056, 2.329, 17.62], [0.905, 5.994, 17.369], [4.08, 4.516, 20.889], [5.515, 1.015, 22.42], [2.662, 2.762, 20.406], [2.708, 1.018, 22.369], [3.896, 4.8, 18.707], [7.913, 2.77, 20.41], [9.135, 7.954, 18.779], [5.195, 9.767, 20.601], [1.527, 3.609, 16.351], [5.242, 8.284, 14.044], [7.595, 3.085, 13.987], [3.899, 3.206, 16.465], [2.602, 2.808, 16.191], [6.067, 10.057, 17.243], [5.48, 1.592, 14.843], [7.945, 7.474, 15.186], [6.02, 8.121, 15.084], [9.576, 4.445, 14.811], [9.13, 7.978, 13.605], [1.676, 0.854, 14.179], [2.59, 6.619, 14.841], [8.488, 6.39, 12.455], [7.966, 0.772, 15.282], [7.124, 9.873, 11.571], [4.799, 1.519, 12.987]]}, "run_times": ["melt and quench of 2 cells with the learned potential PET-MAD, 64 runs (161 atoms): 2,740 to 5,607 s each on 4 vCPUs (AMD EPYC, Intel Xeon).", "r²SCAN relaxation, 128 runs (161 atoms): 110 to 922 s each on 16 vCPUs (AMD EPYC, Intel Xeon).", "HSE06 single point, 4 runs (161 atoms): 529 to 701 s each on 16 vCPUs (AMD EPYC, Intel Xeon)."]}